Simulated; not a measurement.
{"formula": "BaSiO3", "space_group": "R-3m", "property": "point defect", "of": {"defect": "interstitial H"}, "method": {"name": "r²SCAN supercell at one k-point, searched from several starting structures in PBEsol, relaxed in VASP, given its energies by single points in our DFT code, corrected for its size, and set against HSE06's band edges", "program": "VASP 6.6.1 for the supercells' structures, with our DFT code for their energies, our DFT code for the band edges and the permittivity, and pydefect 0.10.1 for the correction", "known_error": "Hydrogen's levels were 0.07 eV from measured ones on average in eight semiconductors, though in wide gaps it came out deep where a shallow state is also seen; formation energies were 0.5 eV off for Schottky and Frenkel pairs, nearly all in halides, and a like calculation of neutral oxygen vacancies was 0.8 eV off. All those tests but the oxygen vacancies' had VASP's energies for the supercells, and not our DFT code's. The cells weren't relaxed again in our DFT code, which would usually change the energies only slightly."}, "notes": ["Charges from +1 to −1 were calculated, in a supercell of 90 atoms whose images lie 10.8 Å apart. There, at one mean-value k-point, away from Γ, VASP relaxed twelve defect structures with PBEsol, and then, with r²SCAN, the best at each charge that the defect held. A relaxation stops, often at its first step in the second functional, once it is predicted to gain under 4 meV more in the first or 8 meV in the second, and that gain is counted. One that runs out of steps may have up to 50 meV left. The size correction (after Kumagai and Oba) uses a static permittivity of 17 to 27 by axis.", "Only its likeliest places were calculated, so a lower one may have been missed. Only the nearest neighbours are listed, so longer bonds may be left out. HSE06 often makes so wide a gap too narrow, by a few tenths of an eV or, in the widest, by over 2 eV, so levels may lie further from one edge or both than is given, and one just inside the true gap may be missed. The edges' error also passes into the formation energies of charged states, and of those with a shallow or localised carrier.", "The remaining notes are on the crystal's structure and ground state.", "A real form can lie above another if it is made at high pressure or temperature. DFT can also misrank two forms, as r²SCAN puts rutile above anatase, and hcp Co above bcc.", "The gap in r²SCAN is typically 20 to 30% too narrow, by our tests."], "structure": {"cell": {"a": 5.552, "c": 19.967}, "sites": [["Ba", "3a", 0, 0, 0], ["Ba", "6c", 0, 0, 0.2135], ["Si", "3b", 0, 0, 0.5], ["Si", "6c", 0, 0, 0.3806], ["O", "9e", 0.5, 0, 0], ["O", "18h", 0.1413, 0.8587, 0.5583]], "relaxed_in": "r²SCAN", "starting_structure": "a calculated one from the Materials Project"}, "values": {"host_band_gap_eV": 5.31, "stable_charges": [1, -1], "transition_levels": [{"charges": "+1/-1", "above_valence_band_eV": 3.18, "below_conduction_band_eV": 2.13}], "formation_energy_with_fermi_level_at_valence_band_top_eV": {"+1": -1.25, "0": 2.83, "-1": 5.11}, "formation_energy_with_fermi_level_in_mid_gap_eV": 1.41, "growth_for_these_energies": {"favours_the_defect": "most", "chemical_potentials_from_elements_at_0_K_eV": {"H": -0.71}, "in_equilibrium_with": ["H₂ gas at 1000 K and 1 bar"]}}, "ground_state": {"method": "r²SCAN", "program": "our DFT code", "energy_above_hull_meV_per_atom": 256, "magnetic_order": "none"}, "notes_on_the_results": {"notes": ["Aligned by the mean electrostatic potential, HSE06's valence-band top lies 0.88 eV below r²SCAN's, and its conduction-band bottom 0.17 eV above r²SCAN's, whose gap is 4.26 eV with the supercell's settings. Unless it is said below, a deep level stays put while those edges move, so its depth changes by that edge's shift.", "The formation energies and levels are from single points in our DFT code with r²SCAN, at the same k-point, on the structures that VASP relaxed: the perfect cell's and the defect's at charges of +1, 0 and −1. The elements' energies are our DFT code's too, as the chemical potentials are. The structures, the spins and the orbitals that decide which states count are VASP's. So are r²SCAN's own gap and band edges above.", "The level (+1/−1) takes more than one electron at once (negative U), and there the charge 0 lies 0.90 eV higher.", "At a charge of +1, it has 1 O at 0.99 Å. At a charge of −1, it has 1 Si at 1.41 Å, and one O atom has moved 0.8 Å away from it.", "H₂ is taken as no richer than at 1000 K and 1 bar, and all else is at 0 K. Steam and hydrogen's other gaseous compounds are counted only as solids at 0 K, so in a crystal that hydrogen reduces easily the true formation energy is higher. With the Fermi level less than 1.25 eV above the valence-band top, or less than 0.20 eV below the conduction-band bottom, its energy is below zero, so it would form until it had pushed the Fermi level back.", "The remaining notes are on the crystal's structure and ground state.", "The crystal lies 256 meV per atom above another structure of this formula, one from the Materials Project in space group C2/c."]}, "run_times": {"this_property": ["Our DFT code, r²SCAN single point (15 atoms, 4×4×4 k-mesh): 9 s on 4 vCPUs (AMD EPYC).", "Our DFT code, HSE06 single point with band energies (15 atoms, 36 k-points, bands at 1 k-point): 25 s on 16 vCPUs (AMD EPYC).", "Our DFT code, r²SCAN single point with band energies (15 atoms, 128 k-points, bands at 4 k-points): 8 s on 4 vCPUs (AMD EPYC).", "Our DFT code, r²SCAN DFPT Γ-point phonons, permittivity and Born charges with their ground state (15 atoms, 4×4×4 k-mesh, further k-points of its own for the field's response): 27 s on 16 vCPUs (AMD EPYC).", "pydefect, finite-size charge corrections, 12 runs: 2 to 3 s each on 4 vCPUs, summing to 31 s.", "Our DFT code, r²SCAN single point, 4 runs (1 k-point): from 22 s (90 atoms) to 47 s (91 atoms, spin-polarised) on 4 vCPUs (Intel Xeon), summing to 2.0 min.", "Its runs, timed or not, include those on the perfect crystal, and any on an element, but not those behind its hull of competing phases."]}}